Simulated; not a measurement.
{"formula": "Sr11Al4Sn3", "space_group": "Fm-3m", "property": "a calculation that gave no result", "of": {"calculation": "the Raman spectrum"}, "method": {"name": "the Raman spectrum, for the crystal as relaxed in r²SCAN", "program": "dft"}, "caution": "The crystal's structure or ground state is in some doubt; see the notes after the results.", "structure": {"cell": {"a": 17.402}, "sites": [["Sr", "4a", 0, 0, 0], ["Sr", "4b", 0.5, 0.5, 0.5], ["Sr", "32f", 0.3711, 0.3711, 0.3711], ["Sr", "48h", 0, 0.1661, 0.1661], ["Al", "32f", 0.1949, 0.1949, 0.1949], ["Sn", "24e", 0.2834, 0, 0]], "relaxed_in": "r²SCAN", "starting_structure": "a calculated one from the Materials Project"}, "ground_state": {"method": "r²SCAN", "program": "dft", "energy_above_hull_meV_per_atom": 11, "magnetic_order": "ferromagnetic", "kind_of_order_is_decided_in_this_method": false}, "notes_on_the_results": {"notes": ["The electrons settled in another magnetic state.", "The remaining notes are on the crystal's structure and ground state.", "The magnetic order is undecided, since the lowest states are too close to rank with confidence. DFT often gives a metal weak moments that the real one lacks, so this one's may not be real.", "A distortion to a lower symmetry strains the crystal by up to 0.3% and shifts atoms by up to 0.05 Å, which is averaged out in the structure that is given."]}, "run_times": {"this_calculation": ["r²SCAN finite-difference Γ-point phonons with their ground state (36 atoms, 4×4×4 k-mesh, spin-polarised): 3.3 h on 16 vCPUs (AMD EPYC)."]}}